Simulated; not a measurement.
{"formula": "CsTi2Cl7", "space_group": "P2/c", "property": "refractive index and optical absorption", "method": {"name": "r²SCAN+U+rVV10 by independent particles, moved to HSE06's gap, without excitons, local fields, phonons or spin–orbit coupling", "program": "dft", "known_error": "We have no test on magnets, and in our tests on 54 other crystals with direct gaps over 1.2 eV, it missed the refractive index measured below the gap by 3% on average."}, "notes": ["In a magnet one shift for all transitions is crude, and those within an ion's own shell, which colour many such crystals, are missing.", "The onsets share the error of HSE06's gap. In our tests on 44 magnetic insulators of 3d metals, HSE06 missed the measured gap, mostly an edge of absorption, by 0.7 eV on average, and was usually too wide.", "The remaining notes are on the crystal's structure and ground state.", "In our tests on five chlorides and bromides, the gap in r²SCAN with a U was up to 1.5 eV too narrow.", "r²SCAN+U+rVV10 can choose the wrong magnetic order, or give one to a crystal that really has none.", "A U can give moments to a compound with one d electron that really has none, as it does the metal SrVO₃, and VO₂, whose ions really pair."], "values": {"refractive_index_at_long_wavelengths": 1.87, "electronic_permittivity": 3.49, "refractive_index_at_589_nm": 1.92, "refractive_index_at_589_nm_by_polarisation": {"at 27° from c": 1.87, "along b": 1.9, "at 25° from a": 1.99}, "birefringence_at_long_wavelengths": 0.097, "birefringence_at_589_nm": 0.115, "abbe_number": 21, "onset_of_direct_absorption_at_1_per_μm_eV": 2.95, "onset_above_band_gap_eV": 0.09, "onset_of_direct_absorption_at_10_per_μm_eV": 4.65, "direct_absorption_at_589_nm_per_μm": 0, "efficiency_of_an_ideal_solar_cell_0.5_μm_thick_by_direct_absorption_percent": 3.0}, "structure": {"cell": {"a": 6.916, "b": 6.232, "c": 12.014, "beta": 92.28}, "sites": [["Cs", "2e", 0, 0.1239, 0.25], ["Ti", "4g", 0.4281, 0.2593, 0.5683], ["Cl", "2f", 0.5, 0.9217, 0.25], ["Cl", "4g", 0.1356, 0.377, 0.6237], ["Cl", "4g", 0.2746, 0.0821, 0.9972], ["Cl", "4g", 0.383, 0.4245, 0.3822]], "relaxed_in": "r²SCAN+U+rVV10 (U = 1.4 eV on Ti)", "starting_structure": "a measured one from the Crystallography Open Database"}, "ground_state": {"method": "r²SCAN+U+rVV10", "program": "dft", "energy_above_hull_meV_per_atom": 0, "magnetic_order": "antiferromagnetic", "kind_of_order_is_decided_in_this_method": false}, "notes_on_the_results": {"notes": ["Every transition is moved up by 0.94 eV, which makes the least direct gap 2.87 eV, as in HSE06. That is also its band gap, to within 0.02 eV.", "The transition across r²SCAN+U+rVV10's least direct gap is forbidden or nearly so: its Kane energy 2|p|²/m is under 0.01 eV. The first transition at that point whose mean Kane energy is 1 eV or more lies 2.02 eV higher.", "The polarisations' onsets lie close together: their spread, from where one reaches 1 per μm to where all do, is 0.06 eV.", "Up to 10 eV, the mean ε₂, smoothed, has peaks of 2.5 at 4.9 eV, 2.9 at 5.5 eV and 3.1 at 7.2 eV.", "Sunlight (AM1.5G) offers 2.7 mA/cm² above the band gap of 2.86 eV, of which a film 500 nm thick on a mirror, with no reflection at its front, absorbs 1.3. With only the radiative loss of a perfect absorber with that gap, a film's efficiency would be 3.0%."]}, "run_times": {"this_property": ["HSE06 single point with band energies (40 atoms, 9 k-points, bands at 6 k-points, spin-polarised): 2.0 min on 32 vCPUs (AMD EPYC).", "r²SCAN+U+rVV10 single point with independent-particle optics, 2 runs (40 atoms, 48 k-points, spin-polarised): 2.4 min (1 k-point for the optics, 110 empty bands) and 68 min (226 empty bands) on 16 vCPUs (AMD EPYC).", "Together these used 20 vCPU-hours."]}}